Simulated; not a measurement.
{"formula": "YCo4Ga", "space_group": "F-43m", "property": "orbital make-up of the electronic states", "method": {"name": "r²SCAN, with Löwdin's projections of the states", "program": "our DFT code", "known_error": "In our tests on 61 crystals, our DFT code and VASP agreed within 0.05 eV on a centre and 1 point on a share nine times in ten, but another choice of orbitals often changes a share by 10 to 60% of itself, and typically moves a centre by 0.1 eV, or by 0.3 for an early metal's d and 0.7 for a metal's p."}, "notes": ["Our DFT code projects the states on free atoms' orbitals, made orthogonal by Löwdin's method, and our own script averages over energy, so counts and shares are approximate.", "A shell's centre is the mean energy of the middle 80% of its filled states, over all its element's atoms, and its marks are the means around their 10% and 90% points. Its count includes its share of the bonds, so a formally empty shell has one too.", "Energies are from the Fermi level, and states are counted down to −12 eV, or −17 for Y 4d, Ga 4s and Ga 4p. A shell may have gaps between its marks, so its centre is a mean and needn't be a level. Weight in a distant band can pull a mark far out, and the centre too.", "Densities of states are of both spins, and are converged to about 5%, except beside narrow peaks and in dips. Those at the Fermi level are averaged over about 0.1 eV, so beside a steep edge they take in its tail.", "The rest of the states lies in shells that aren't named, such as most elements' outer s, or in no orbital, as between the atoms. Most metals' empty p shells aren't projected on, so their neighbours' counts and shares take in part of that weight.", "The d shell of Y is wide enough to take in part of the neighbours' states, so its weight in the filled states and at the Fermi level can be too high.", "The remaining notes are on the crystal's structure and ground state.", "r²SCAN puts the magnetic metals Cr, Fe and Co too low in energy beside many of their compounds, so one that has been made can seem unstable, most of all where that element is among its competing phases.", "r²SCAN can give a metal moments that are too large, or that the real one lacks, and can choose the wrong order."], "values": {"filled_shells": {"Y 4d": {"electrons_per_atom": 2.5, "centre_eV": -2.92, "lower_mark_eV": -6.1, "upper_mark_eV": -0.6}, "Co 3d": {"electrons_per_atom": 7.7, "centre_eV": -2.71, "lower_mark_eV": -4.4, "upper_mark_eV": -0.9}, "Ga 4s": {"electrons_per_atom": 1.2, "centre_eV": -7.05, "lower_mark_eV": -8.5, "upper_mark_eV": -2.8}, "Ga 4p": {"electrons_per_atom": 2.5, "centre_eV": -3.28, "lower_mark_eV": -5.8, "upper_mark_eV": -0.6}}, "states_at_the_fermi_level_per_eV_per_atom": 1.15, "mean_states_per_eV_per_atom_in_ranges_from_the_fermi_level": {"−1.5 to 0 eV": 0.83, "−0.3 to 0 eV": 0.73, "0 to 0.3 eV": 1.36, "0 to 1.5 eV": 0.85}, "shares_at_the_fermi_level_percent": {"Co 3d": 77, "Ga 4p": 9, "Y 4d": 5, "Ga 4s": 1, "the rest": 8}, "states_at_the_fermi_level_per_eV_per_atom_of_its_element": {"Y 4d": 0.37, "Co 3d": 1.33, "Ga 4s": 0.036, "Ga 4p": 0.6}}, "structure": {"cell": {"a": 6.954}, "sites": [["Y", "4a", 0, 0, 0], ["Co", "16e", 0.625, 0.625, 0.625], ["Ga", "4c", 0.25, 0.25, 0.25]], "relaxed_in": "r²SCAN", "starting_structure": "a calculated one from the Alexandria database"}, "ground_state": {"method": "r²SCAN", "program": "our DFT code", "energy_above_hull_meV_per_atom": 153, "magnetic_order": "ferromagnetic"}, "notes_on_the_results": {"notes": ["Within 1.5 eV of the Fermi level the density of states, per eV and atom and averaged over about 0.1 eV, is highest (1.51) at the lower end of that range. Within 1.5 eV of the Fermi level it is lowest (0.48) at +1.40 eV.", "The remaining notes are on the crystal's structure and ground state.", "Another structure of this formula, one built by analogy with a form of TbCo₄Ga, in space group P6/mmm, lies 129 meV per atom below the crystal."]}, "run_times": {"this_property": ["Our DFT code, r²SCAN single point with density of states (6 atoms, 9×9×9 k-mesh, 16×16×16 k-mesh for the density of states, spin-polarised): 2.7 min on 4 vCPUs (Intel Xeon)."]}}